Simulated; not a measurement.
{"formula": "CaNiGa4", "space_group": "Cmcm", "property": "surface energy and work function", "of": {"face": "(1 0 0)", "termination": "CaNiGa4, with CaNiGa4 at 2.04 Å beneath it as cut"}, "method": {"name": "r²SCAN on a slab", "program": "dft", "known_error": "In our r²SCAN tests, work functions were 0.2 eV too low on average and up to 0.7 (37 faces of 16 crystals), and five elements' mean surface energies within 21% of measurement; compounds' are untested."}, "notes": ["The slab has no spin, so any moment that Ni would take up at the face is left out.", "The surface stress is rough: in our test on one face of a metal, it went from 0.8 to 1.9 N/m with the mesh and the thickness.", "The cut breaks 19.8 Ga–Ga (2.84 to 3.00 Å), 15.8 Ca–Ga (3.02 to 3.21 Å), 7.9 Ni–Ga (2.48 Å) and 4.0 Ca–Ni (3.13 Å) bonds per nm², for the two new faces together.", "The slab is bare and stoichiometric. A learned potential (PET-OMat) chose its cut and starting positions, from which r²SCAN relaxed it. A reconstruction may have been missed, and no other thickness was tried."], "structure": {"cell": {"a": 4.073, "b": 15.355, "c": 6.578}, "sites": [["Ca", "4c", 0, 0.3785, 0.25], ["Ni", "4c", 0, 0.7234, 0.25], ["Ga", "4a", 0, 0, 0], ["Ga", "4c", 0, 0.5716, 0.25], ["Ga", "8f", 0, 0.1876, 0.0526]], "relaxed_in": "r²SCAN", "starting_structure": "a calculated one from the Open Quantum Materials Database", "slab": {"atoms": 72, "thickness_A": 12.2, "surface_cell": {"a": 6.58, "b": 15.36, "gamma": 90.0}}}, "values": {"surface_energy_J_per_m2": 1.06, "work_function_eV": 4.01, "tensile_surface_stress_averaged_over_directions_N_per_m": 1.7, "outer_atoms_move_out_from_slab_middle_A": {"Ca": 0.15, "Ni": -0.07, "Ga": {"least": -0.17, "greatest": 0.1}}}, "ground_state": {"method": "r²SCAN", "program": "dft", "energy_above_hull_meV_per_atom": 42, "magnetic_order": "none"}, "run_times": {"this_property": ["The learned potential PET-OMat, first guess at the structure, which DFT may not use (12 atoms): 8 s on 4 vCPUs (Intel Xeon).", "The learned potential PET-OMat, screening and relaxations of candidate slabs, 3 runs (at most 112 atoms): from 36 s (1 face) to 4.0 min (14 faces) on 16 vCPUs, summing to 5.3 min.", "r²SCAN relaxation in a fixed cell, 3 runs (cell with vacuum): from 78 s (48 atoms, 30 k-points, 9 steps) to 2.0 min (72 atoms, 18 k-points, 4 steps) on 16 vCPUs, summing to 4.8 min.", "r²SCAN relaxation in a fixed cell (24 atoms, 54 k-points, cell with vacuum, 5 steps): 5 s on one H100 GPU.", "r²SCAN single point, 2 runs (cell with vacuum): 1.9 min (72 atoms, 36 k-points) and 2.1 min (60 atoms, 42 k-points) on 16 vCPUs (Intel Xeon).", "r²SCAN single point, 6 runs: from 98 s (12 atoms, 1,134 k-points) to 7.5 min (12 atoms, 1,152 k-points) on 4 vCPUs, summing to 21 min.", "Together these used 5.2 vCPU-hours and 5 s of an H100.", "These runs were for 4 cuts of its faces together."]}}